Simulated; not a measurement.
{"material": "amorphous Hf₀.₈La₀.₂O₁.₉ on GaN", "family": "amorphous insulators on GaN and silicon carbide", "design": {"channel": "GaN", "host": "Hf", "guest": "La", "share": 0.2, "nitrogen": 0}, "what": "one cell of amorphous Hf₀.₈La₀.₂O₁.₉", "formula": "Hf24La6O57", "method": "Quenched from the melt with the learned potential PET-MAD, which also gave the vibrations, and relaxed with its cell in r²SCAN (our DFT code). The gap with vibrations is from one snapshot, so its difference from the gap at rest is noisy. A gap is at Γ. It passes over one filled level for every 20 anions, and up to as many empty ones that are spread over fewer than ten atoms. The optical permittivity is from r²SCAN in VASP.", "check_against_measurements": {"summary": "Barriers for holes were compared with 18 photoemission values from three groups, mostly of simple oxides on GaN. A change of insulator within one group's values was 0.63 eV off, against 1.03 eV for predicting no change, but among the metal oxides alone it was hardly better than predicting no change. Barriers for electrons failed the same check (1.6 eV off, no better than no change), and oxynitrides, the interface's own dipole and the other properties are unchecked.", "properties": {"barrier for holes": {"bar": "missed, with an error in a change of 0.63 eV, where 0.5 was allowed and predicting no change gives 1.03", "least_change_taken_as_resolved": "0.65 eV"}}, "failed": {"barrier for electrons": "an error in a change of 1.63 eV, against a bar of 0.50 and 1.60 for predicting no change"}}, "known_limit": "Against 12 measured cases on GaN and SiC, ten of this method's conduction edges were within about 0.8 eV, as often high as low. MgO's was about 3 eV too low, and that of an oxide of Al and Ti 1.5 eV too high. So a change in the barrier for electrons between insulators was no better than predicting none.", "caveats": ["By our own rule, a cell is partly crystallised if its cations' strongest Bragg peak is over half a perfect crystal's. Glassy ones have 0.15 to 0.4 of it, and some lie between.", "The hybrid's gaps of these glasses can miss those of real films by about 2 eV either way. Silica's is 9.9 eV against a measured 8.9 (Afanas'ev and Stesmans, 2000), and MgO's barriers on GaN are 2.3 eV for holes and 0.1 for electrons, against a measured 1.2 and 2.8 (Supardan and colleagues, 2019)."], "quench_ps": 14.4, "partly_crystallised": false, "density_g_cm3": 8.149, "optical_permittivity_zz": 4.016, "gap_ev": {"r2scan": 4.515, "hse06": 5.625, "dielectric_dependent_pbe0": 6.366, "dielectric_dependent_pbe0_with_vibrations": 6.185}, "cations": {"Hf": {"anions_around": 6.25, "median_bond_angstrom": 2.101}, "La": {"anions_around": 6.5, "median_bond_angstrom": 2.481}}, "largest_force_left_ev_angstrom": 0.022, "structure_from_learned_potential": {"lattice_angstrom": [[10.729, 0.0, 0.0], [0.0, 10.729, 0.0], [0.0, 0.0, 10.729]], "sites_fractional": [["O", 0.218, 0.702, 0.6933], ["O", 0.6434, 0.8319, 0.8943], ["O", 0.3758, 0.0002, 0.9557], ["Hf", 0.6178, 0.5804, 0.648], ["O", 0.1263, 0.2341, 0.0484], ["Hf", 0.3925, 0.7676, 0.6594], ["O", 0.468, 0.6221, 0.3142], ["O", 0.9374, 0.1344, 0.7355], ["O", 0.3197, 0.4655, 0.7886], ["Hf", 0.023, 0.2048, 0.8947], ["O", 0.1062, 0.3362, 0.5931], ["O", 0.9957, 0.797, 0.7994], ["O", 0.6128, 0.1176, 0.3923], ["Hf", 0.4467, 0.5268, 0.9188], ["O", 0.6981, 0.5491, 0.476], ["Hf", 0.2801, 0.0527, 0.7928], ["O", 0.8235, 0.0177, 0.2309], ["O", 0.3067, 0.8339, 0.4982], ["Hf", 0.0974, 0.4628, 0.4337], ["Hf", 0.7898, 0.413, 0.3448], ["O", 0.9647, 0.3159, 0.3971], ["O", 0.2002, 0.154, 0.2685], ["O", 0.1325, 0.6996, 0.0054], ["O", 0.5892, 0.7779, 0.6565], ["O", 0.6215, 0.8582, 0.1366], ["La", 0.0809, 0.5711, 0.8227], ["O", 0.0312, 0.5864, 0.5767], ["Hf", 0.6201, 0.9535, 0.7405], ["O", 0.2849, 0.4381, 0.4972], ["O", 0.5239, 0.4023, 0.608], ["O", 0.4119, 0.0421, 0.2801], ["Hf", 0.5096, 0.1899, 0.9498], ["O", 0.6415, 0.0685, 0.8937], ["Hf", 0.4546, 0.4738, 0.4269], ["O", 0.6197, 0.5544, 0.832], ["O", 0.4097, 0.7144, 0.8554], ["O", 0.4144, 0.1997, 0.7898], ["O", 0.3934, 0.3506, 0.282], ["La", 0.7649, 0.9719, 0.4304], ["O", 0.8802, 0.6075, 0.9311], ["O", 0.9705, 0.8265, 0.5254], ["La", 0.9827, 0.1669, 0.2168], ["Hf", 0.5964, 0.2362, 0.5419], ["La", 0.7748, 0.4359, 0.003], ["O", 0.6632, 0.0862, 0.6223], ["O", 0.9552, 0.0709, 0.5047], ["O", 0.7432, 0.7657, 0.3725], ["Hf", 0.3011, 0.3304, 0.6645], ["Hf", 0.0485, 0.8611, 0.9881], ["O", 0.8023, 0.6421, 0.6762], ["Hf", 0.9866, 0.9588, 0.6851], ["Hf", 0.289, 0.0248, 0.1367], ["Hf", 0.2525, 0.3298, 0.154], ["O", 0.4246, 0.9527, 0.7091], ["O", 0.6013, 0.3474, 0.3707], ["Hf", 0.4822, 0.8187, 0.9998], ["O", 0.9613, 0.3746, 0.8703], ["Hf", 0.7474, 0.004, 0.0618], ["Hf", 0.1422, 0.7437, 0.5309], ["O", 0.8904, 0.1246, 0.0069], ["La", 0.2607, 0.6489, 0.1843], ["Hf", 0.8068, 0.7476, 0.8392], ["Hf", 0.516, 0.1999, 0.2554], ["Hf", 0.8573, 0.6632, 0.4963], ["O", 0.3087, 0.4746, 0.0473], ["O", 0.6228, 0.1514, 0.1133], ["O", 0.8639, 0.8622, 0.9996], ["Hf", 0.9437, 0.2408, 0.5758], ["O", 0.1719, 0.9837, 0.6432], ["La", 0.2795, 0.0511, 0.4533], ["O", 0.7748, 0.3107, 0.5433], ["O", 0.5521, 0.3674, 0.966], ["O", 0.3484, 0.8436, 0.1353], ["O", 0.187, 0.2164, 0.7783], ["Hf", 0.6228, 0.6911, 0.2379], ["O", 0.1142, 0.9533, 0.1366], ["O", 0.3963, 0.2036, 0.5427], ["O", 0.1667, 0.6438, 0.3804], ["O", 0.5056, 0.6456, 0.0685], ["O", 0.3836, 0.1957, 0.0922], ["O", 0.9227, 0.5468, 0.369], ["O", 0.1436, 0.4388, 0.2512], ["O", 0.4499, 0.6165, 0.5657], ["O", 0.829, 0.3257, 0.1874], ["O", 0.8025, 0.9044, 0.7091], ["O", 0.7204, 0.5428, 0.2026], ["O", 0.1091, 0.004, 0.8766]]}, "structure_after_r2scan": {"lattice_angstrom": [[10.633, -0.128, -0.059], [-0.128, 10.76, 0.028], [-0.059, 0.028, 10.74]], "sites_fractional": [["O", 0.22, 0.7045, 0.6948], ["O", 0.6399, 0.8559, 0.9082], ["O", 0.3817, 0.0099, 0.9518], ["Hf", 0.6207, 0.5761, 0.6512], ["O", 0.1411, 0.2118, 0.0502], ["Hf", 0.3986, 0.7639, 0.6628], ["O", 0.467, 0.6206, 0.3157], ["O", 0.9447, 0.1332, 0.7342], ["O", 0.3271, 0.4666, 0.7887], ["Hf", 0.0282, 0.2003, 0.8964], ["O", 0.1055, 0.3415, 0.5979], ["O", 0.99, 0.7955, 0.7995], ["O", 0.5959, 0.1106, 0.3956], ["Hf", 0.4482, 0.5305, 0.9233], ["O", 0.6933, 0.5471, 0.4752], ["Hf", 0.2822, 0.0512, 0.7863], ["O", 0.8166, 0.0154, 0.227], ["O", 0.3152, 0.83, 0.4999], ["Hf", 0.0998, 0.4659, 0.4352], ["Hf", 0.7917, 0.4103, 0.3445], ["O", 0.9671, 0.3165, 0.3971], ["O", 0.2005, 0.1513, 0.2738], ["O", 0.1246, 0.6967, 0.0069], ["O", 0.5972, 0.7749, 0.6751], ["O", 0.6147, 0.8569, 0.1446], ["La", 0.0728, 0.5749, 0.8209], ["O", 0.0327, 0.5889, 0.5764], ["Hf", 0.6223, 0.9629, 0.7442], ["O", 0.2884, 0.4404, 0.4955], ["O", 0.528, 0.4007, 0.6118], ["O", 0.4085, 0.0397, 0.2635], ["Hf", 0.5107, 0.1928, 0.9463], ["O", 0.6512, 0.088, 0.885], ["Hf", 0.4607, 0.473, 0.4273], ["O", 0.6286, 0.5747, 0.8405], ["O", 0.4096, 0.7166, 0.8599], ["O", 0.4193, 0.2011, 0.7831], ["O", 0.3957, 0.35, 0.2818], ["La", 0.7578, 0.9691, 0.4249], ["O", 0.876, 0.608, 0.9283], ["O", 0.9681, 0.8264, 0.5258], ["La", 0.9817, 0.1591, 0.2193], ["Hf", 0.5951, 0.2338, 0.5416], ["La", 0.7797, 0.4342, 0.0071], ["O", 0.6697, 0.0868, 0.6179], ["O", 0.9472, 0.0706, 0.5003], ["O", 0.7428, 0.7625, 0.3724], ["Hf", 0.303, 0.3324, 0.665], ["Hf", 0.0426, 0.8566, 0.9866], ["O", 0.8057, 0.6398, 0.6746], ["Hf", 0.9848, 0.9556, 0.6841], ["Hf", 0.2756, 0.035, 0.1271], ["Hf", 0.2541, 0.3326, 0.1553], ["O", 0.4279, 0.9522, 0.7043], ["O", 0.6034, 0.3415, 0.3716], ["Hf", 0.4743, 0.8237, 0.0063], ["O", 0.9708, 0.3713, 0.8875], ["Hf", 0.7438, 0.9993, 0.0532], ["Hf", 0.1434, 0.7483, 0.5333], ["O", 0.894, 0.1166, 0.0049], ["La", 0.2556, 0.6496, 0.1841], ["Hf", 0.789, 0.7432, 0.8388], ["Hf", 0.5163, 0.1988, 0.2498], ["Hf", 0.857, 0.6618, 0.4947], ["O", 0.3071, 0.4763, 0.0472], ["O", 0.6215, 0.1464, 0.1093], ["O", 0.8577, 0.8534, 0.0006], ["Hf", 0.944, 0.2385, 0.5732], ["O", 0.1713, 0.9791, 0.6357], ["La", 0.295, 0.044, 0.4479], ["O", 0.7769, 0.3128, 0.5439], ["O", 0.555, 0.3728, 0.9608], ["O", 0.3305, 0.8494, 0.1245], ["O", 0.1905, 0.2138, 0.7781], ["Hf", 0.6223, 0.6873, 0.2367], ["O", 0.1009, 0.9547, 0.1361], ["O", 0.3943, 0.2067, 0.5421], ["O", 0.1651, 0.6487, 0.3818], ["O", 0.4988, 0.6495, 0.0738], ["O", 0.3858, 0.205, 0.0901], ["O", 0.9231, 0.547, 0.3689], ["O", 0.1452, 0.4393, 0.2519], ["O", 0.456, 0.6168, 0.5673], ["O", 0.8275, 0.3207, 0.1901], ["O", 0.8006, 0.9047, 0.7159], ["O", 0.7194, 0.5394, 0.2021], ["O", 0.1151, 0.9985, 0.8754]]}, "run_times": ["r²SCAN and HSE06 on the channel's crystal in our DFT code (4 atoms): 11 s on 16 vCPUs (Intel Xeon).", "melt, quench and vibrations of the glass with PET-MAD, 6 runs (87 atoms): 775 to 842 s each on 4 vCPUs (Intel Xeon).", "r²SCAN relaxation of the glass in our DFT code, 6 runs (87 atoms): 113 to 552 s each on 16 vCPUs (AMD EPYC, Intel Xeon).", "levels of the glass in our DFT code, once with HSE06 and twice with dielectric-dependent PBE0, 6 runs (87 atoms): 281 to 565 s each on 16 vCPUs (AMD EPYC).", "melt and quench of the insulator on the channel with PET-MAD, 10 runs (293 atoms): 813 to 1,729 s each on 16 vCPUs (AMD EPYC, Intel Xeon).", "r²SCAN relaxation of the stack in our DFT code, 10 runs (383 atoms): 530 to 1,262 s each on 16 vCPUs (AMD EPYC, Intel Xeon)."]}